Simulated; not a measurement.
{"formula": "KNaIn2Cl8", "space_group": "I-4", "property": "refractive index and optical absorption", "method": {"name": "r²SCAN+rVV10 by independent particles, moved to HSE06's gap, without excitons, local fields, phonons or spin–orbit coupling", "program": "dft", "known_error": "In our tests on 54 crystals with direct gaps over 1.2 eV, it missed the refractive index measured below the gap by 3% on average, while Abbe numbers were about a quarter too high, and absorption near the edge was often only half the measured."}, "notes": ["The onsets rest on HSE06's gap, which is too narrow in such halides, and leave out excitons, which lower a real edge and so take back part of that error. In our tests on five, that gap lay from 1.5 eV under the measured edge of absorption to 0.3 above it.", "The remaining notes are on the crystal's structure and ground state.", "The gap of a halide in r²SCAN+rVV10 is typically 25 to 35% too narrow, by our tests."], "values": {"refractive_index_at_long_wavelengths": 1.72, "electronic_permittivity": 2.95, "refractive_index_at_589_nm": 1.74, "refractive_index_at_589_nm_by_polarisation": {"across c": 1.75, "along c": 1.73}, "birefringence_at_long_wavelengths": 0.024, "birefringence_at_589_nm": 0.027, "abbe_number": 36, "onset_of_direct_absorption_at_1_per_μm_eV": 4.83, "onset_above_band_gap_eV": 0.03, "onset_of_direct_absorption_at_10_per_μm_eV": 5.41, "direct_absorption_at_589_nm_per_μm": 0, "efficiency_of_an_ideal_solar_cell_0.5_μm_thick_by_direct_absorption_percent": 0.0}, "structure": {"cell": {"a": 6.656, "c": 14.691}, "sites": [["K", "2a", 0, 0, 0], ["Na", "2c", 0, 0.5, 0.25], ["In", "2b", 0, 0, 0.5], ["In", "2d", 0, 0.5, 0.75], ["Cl", "8g", 0.1653, 0.2498, 0.4106], ["Cl", "8g", 0.177, 0.7538, 0.8327]], "relaxed_in": "r²SCAN+rVV10", "starting_structure": "a calculated one from the Alexandria database"}, "ground_state": {"method": "r²SCAN+rVV10", "program": "dft", "energy_above_hull_meV_per_atom": 38, "magnetic_order": "none"}, "notes_on_the_results": {"notes": ["Every transition is moved up by 0.86 eV, which makes the least direct gap 4.80 eV, as in HSE06. That is also its band gap.", "The transition across r²SCAN+rVV10's least direct gap, at Γ, is allowed: its Kane energy 2|p|²/m is 1.90 eV, as a mean over polarisations (2.9 across c and 0.00 along c). That is summed over the 2 transitions within about 0.03 eV of the lowest.", "Some polarisation reaches 1 per μm at 4.82 eV, and at 4.96 eV all of them do, a spread of 0.15 eV. By axis, it is first reached at 4.82 eV across c and 4.96 eV along c.", "Up to 12 eV, the mean ε₂, smoothed by 0.1 eV, has peaks of 1.5 at 6.2 eV and 4.3 at 9.4 eV."]}, "run_times": {"this_property": ["HSE06 single point with band energies (12 atoms, 16 k-points, bands at 3 k-points): 9 s on 16 vCPUs (AMD EPYC).", "r²SCAN+rVV10 single point with independent-particle optics (12 atoms, 75 k-points, 109 bands, k·p interpolation between the k-points): 48 s on 4 vCPUs (Intel Xeon).", "r²SCAN+rVV10 single point with independent-particle optics (12 atoms, 75 k-points, 1 k-point for the optics, 29 empty bands): 52 s on 4 vCPUs (Intel Xeon).", "Together these used 9.1 vCPU-minutes."]}}